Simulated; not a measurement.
{"formula": "Rb3Tl3PuBr8", "space_group": "R-3m", "property": "electric field gradients and quadrupole couplings", "method": {"name": "r²SCAN+U (U = 1 eV on Pu)", "program": "dft", "known_error": "In our tests on 74 crystals, none a known magnet or with a U, 83 quadrupole couplings lay typically 10% from the measured ones, but small ones can be far off, and in four salts with nearly degenerate d orbitals Fe's Mössbauer splittings were mostly 1.6 to 3 times too large."}, "notes": ["The gradients are for atoms at rest. Vzz is the tensor's principal value of largest size. A coupling is the size of eQVzz/h, for the isotope's tabulated quadrupole moment Q (Stone, IAEA, INDC(NDS)-0833, 2021). A site's number counts its element's sites in the structure's order.", "Spin–orbit coupling is left out, which can move the gradients at and beside Tl and Pu. In our tests it moved some heavy elements' by next to nothing, and Bi's in Bi₂Se₃ by over half.", "We haven't compared a gradient at Tl with measurement, so the known error doesn't cover it.", "The remaining notes are on the crystal's structure and ground state.", "With spin–orbit coupling a gap in r²SCAN+U is usually too narrow, so it needn't be nearer the real one than the gap without.", "r²SCAN+U can choose the wrong magnetic order, or give one to a crystal that really has none."], "caution": "Some of these results are doubtful; see the notes after them.", "values": {"sites": {"Rb": {"Vzz_1e21_V_per_m2": -1.78, "asymmetry": 0.87, "isotope": "87Rb", "quadrupole_coupling_size_MHz": 5.75, "highest_NQR_line_MHz": 3.22}, "Tl": {"Vzz_1e21_V_per_m2": 3.33, "asymmetry": 0.27}, "Pu": {"Vzz_1e21_V_per_m2": null}, "Br1": {"Vzz_1e21_V_per_m2": 0.93, "asymmetry": 0.19, "Vzz_axis": "along c", "isotope": "79Br", "quadrupole_coupling_size_MHz": 6.95, "highest_NQR_line_MHz": 3.5}, "Br2": {"Vzz_1e21_V_per_m2": 1.08, "asymmetry": 0.08, "isotope": "79Br", "quadrupole_coupling_size_MHz": 8.04, "highest_NQR_line_MHz": 4.03}}}, "structure": {"cell": {"a": 9.487, "c": 24.004}, "sites": [["Rb", "9d", 0.5, 0, 0.5], ["Tl", "9e", 0.5, 0, 0], ["Pu", "3a", 0, 0, 0], ["Br", "6c", 0, 0, 0.2522], ["Br", "18h", 0.1512, 0.8488, 0.0733]], "relaxed_in": "r²SCAN+U (U = 1 eV on Pu)", "starting_structure": "a calculated one from the Alexandria database"}, "ground_state": {"method": "r²SCAN+U", "program": "dft", "energy_above_hull_meV_per_atom": 59, "magnetic_order": "ferromagnetic", "kind_of_order_is_decided_in_this_method": false}, "notes_on_the_results": {"notes": ["In 10²¹ V/m², Vzz comes out as +1.17 (asymmetry 0.76) at Pu. That isn't given as a value, since the f shell may be partly filled, and this calculation can't be relied on for which of its orbitals are filled.", "By Löwdin's projections, Br1's p orbital along the axis of Vzz holds 1.86 electrons, and the two across it 1.86 each on average; Br2's p orbital along the axis of Vzz holds 1.83 electrons, and the two across it 1.84 each on average. These counts move charge from anions to cations, so they compare only between sites with like neighbours, and to about 0.03 electron. In our tests an imbalance of under 0.2 electron followed the gradient poorly.", "The gradients are those of the magnetic state, whose order, uneven filling of the orbitals or slight distortion can give a site a gradient or an asymmetry that the structure's symmetry forbids. Where it makes a site's atoms differ, the largest is given. Vzz runs from +0.78 to +1.08 at Br2 and from +3.04 to +3.33 at Tl. An NQR line leaves out the hyperfine field of that order, which would split it.", "Where the asymmetry is near 1, Vzz's sign and axis say little.", "The remaining notes are on the crystal's structure and ground state.", "The ground state's moments on plutonium are the spins alone, without the orbital moments that spin–orbit coupling brings. The real moments on plutonium, and their order, may be quite different, or they may vanish.", "The magnetic order is undecided, since the lowest states are too close to rank with confidence. The spins lie 9.5 Å or more apart and hardly couple, so they would be paramagnetic at all but the lowest temperatures.", "An order of the f orbitals strains the crystal by up to 0.4%, which is averaged out in the structure that is given.", "The electrons with a U may settle in several states, and this is the lowest that a search found in this cell."]}, "run_times": {"this_property": ["r²SCAN+U single point with electric field gradients (15 atoms, 72 k-points, spin-polarised): 41 s on 16 vCPUs (AMD EPYC).", "r²SCAN+U single point (15 atoms, 72 k-points, spin-polarised): 72 s on 16 vCPUs (Intel Xeon).", "Together these used 30 vCPU-minutes."]}}